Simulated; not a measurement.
{"formula": "LaRhPtAl2", "space_group": "P4/nmm", "property": "electric field gradients and quadrupole couplings", "method": {"name": "r²SCAN", "program": "dft", "known_error": "These runs use's own PAW data, which differ from the ground state's."}, "notes": ["The gradients are for atoms at rest. Vzz is the tensor's principal value of largest size. A coupling is the size of eQVzz/h, for the isotope's tabulated quadrupole moment Q (Stone, IAEA, INDC(NDS)-0833, 2021). A site's number counts its element's sites in the structure's order.", "Spin–orbit coupling is left out, which can move the gradients at and beside Pt. In our tests it moved some heavy elements' by next to nothing, and Bi's in Bi₂Se₃ by over half.", "At La, Rh, Al1 and Al2, a coarser mesh of k-points may change the gradient by up to a quarter, or by 0.04 × 10²¹ V/m² where it is small.", "We haven't compared a gradient at Pt with measurement, so the known error doesn't cover it."], "caution": "Some of these results are doubtful; see the notes after them.", "structure": {"origin_choice": 2, "cell": {"a": 4.358, "c": 10.07}, "sites": [["La", "2c", 0.25, 0.25, 0.2398], ["Rh", "2a", 0.75, 0.25, 0], ["Pt", "2c", 0.25, 0.25, 0.633], ["Al", "2b", 0.75, 0.25, 0.5], ["Al", "2c", 0.25, 0.25, 0.8841]], "relaxed_in": "r²SCAN", "starting_structure": "a calculated one from the Open Quantum Materials Database"}, "values": {"sites": {"La": {"Vzz_1e21_V_per_m2": 1.53, "asymmetry": 0.0, "isotope": "139La", "quadrupole_coupling_size_MHz": 7.65, "highest_NQR_line_MHz": 1.64}, "Rh": {"Vzz_1e21_V_per_m2": 11.1, "asymmetry": 0.0}, "Pt": {"Vzz_1e21_V_per_m2": -3.02, "asymmetry": 0.0, "Vzz_axis": "along c (towards a neighbouring Al)"}, "Al1": {"Vzz_1e21_V_per_m2": 0.05, "asymmetry": 0.0, "isotope": "27Al", "quadrupole_coupling_size_MHz": 0.167, "highest_NQR_line_MHz": 0.05}, "Al2": {"Vzz_1e21_V_per_m2": -1.25, "asymmetry": 0.0, "isotope": "27Al", "quadrupole_coupling_size_MHz": 4.44, "highest_NQR_line_MHz": 1.33}}}, "ground_state": {"method": "r²SCAN", "program": "dft", "energy_above_hull_meV_per_atom": 21, "magnetic_order": "none"}, "notes_on_the_results": {"notes": ["At Pt, a coarser mesh of k-points changes the gradient by 14%.", "By Löwdin's projections in the DFT code, Pt's d orbitals hold 9.04 electrons, and dxy + dx²−y² − (dxz + dyz)/2 − dz² is 0.00, with z along the axis of Vzz. These counts move charge from anions to cations, so they compare only between sites with like neighbours, and to about 0.03 electron. A positive imbalance makes Vzz more positive, but uneven p orbitals, which aren't counted, often outweigh it.", "The gradient at Pt is what is left of large parts that cancel."]}, "run_times": {"this_property": ["r²SCAN single point with electric field gradients (10 atoms, 2,028 k-points): 78 s on 4 vCPUs (Intel Xeon).", "r²SCAN single point with electric field gradients on a coarser k-mesh as a check (10 atoms, 968 k-points): 35 s on 4 vCPUs (Intel Xeon).", "r²SCAN single point (10 atoms, 486 k-points): 15 s on 4 vCPUs (AMD EPYC).", "Together these used 8.5 vCPU-minutes."]}}